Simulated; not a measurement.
{"reaction": "[TiO(H₂O)₅]²⁺ + C₆H₆O ⇌ [Ti(C₆H₅O)(OH)(H₂O)₄]²⁺ + H₂O", "what": "Exchange of hydroxide, oxide or water for C₆H₆O, to give Ti(IV) with 1 × phenolate, at a net charge of +2", "ligand": {"name": "phenolate", "as_a_neutral_molecule": "C₆H₆O", "SMILES_without_its_movable_protons,_and_with_its_donors_numbered": "[O-:1]c1ccccc1"}, "about": "An equilibrium in water at 25 °C and infinite dilution, of the sort that decides what wet etches, cleans and polishes dissolve and keep in solution. A complex here has one central atom, and is given in its lowest form found, with whatever number of bound waters that has. Ions and ligands are crossed to fill series, so many of these species would really precipitate, polymerise or react further, or form too slowly to be seen, and none of that is considered.", "series": ["Exchange of hydroxide, oxide or water for C₆H₆O, to give M(IV) with 1 × phenolate, at a net charge of +2", "Exchange of hydroxide, oxide or water for L, with a charge of 0, to give Ti(IV) with 1 × L, at a net charge of +2", "Exchange of hydroxide, oxide or water for C₆H₆O, to give Ti(IV) with n × phenolate, at a net charge of +2", "Exchange of hydroxide, oxide or water for C₆H₆O, to give Ti(IV) with 1 × phenolate, at a net charge of q"], "method": {"solvent": "There are two models of the water, both inside a continuum. The fuller one gives each solute 12 explicit outer waters, beyond any that are bound to its centre. The other has no outer waters. The continuum has no hydrogen bonds, and hydrates small or highly charged ions too weakly, so without outer waters a reaction that neutralises charge is often too favourable by many powers of ten.", "structures": "The learned potential OrbMol-v2, with a cheap continuum and corrections from DFT, searched the number of bound waters, the donors, the protons' places, the shape and the conformation. The lowest forms were then relaxed in B3LYP-D4 by PySCF, in C-PCM water with SMD's radii, with def2-SVP on H to F, def2-TZVP on heavier atoms (less the main groups' f functions), and diffuse functions on N, chalcogens and halogens. They were ranked by their free energy in ωB97M-V, the main method, less 8 kJ/mol for each bound water, which is our estimate of its gain from outer waters. The lowest was given outer waters, as were any close second and any likely form with one or two more bound waters, which may last only among outer ones. The lowest of those was then taken, by that method and the potential's vibrations, or by DFT's own where those were in doubt. It's used in every method. The model with no outer waters uses the form from which that cluster was begun, which needn't be its own lowest. Except under its clusters, a species is described below as it is with no outer waters.", "outer_waters": "The learned potential searched about 250 arrangements of the outer waters on that form, and B3LYP-D4 relaxed the whole of the likeliest cluster in which the solute keeps its protons and ligands. Its vibrations are from one-sided differences of DFT's forces, less the potential's estimate of their anharmonic error. A solute X has the chemical potential of X(H₂O)₁₂, less that of (H₂O)₁₂ at a twelfth of the liquid's concentration. One minimum so stands for the liquid's many arrangements. Bound waters may come off as it relaxes, which leaves more than 12 outer ones, and those further ones are subtracted at water's own chemical potential. The solute's conformation isn't searched again among the waters, so it may keep an inner hydrogen bond that they would really open. A free ligand, or an ion with only water's ligands, usually has the mean of two or three independent searches. Any CCSD(T) value with outer waters is ωB97M-V's, plus what CCSD(T) changes in the reaction without them, in which each proton is for this counted as H₃O⁺ less H₂O. There is none if a species has another form among the waters.", "free_energies": "All methods share the terms for nuclear motion: a rigid rotor with B3LYP-D4's unscaled harmonic vibrations, from differences of its forces, with Grimme's free-rotor entropy for modes under about 100 cm⁻¹. Small imaginary wavenumbers, which waters' nearly free turns often give, count as real. The terms include the spin's multiplicity and the symmetry number, which for a complex and its clusters is that of its donors on the nearest ideal polyhedron, halved if it's chiral and its ligand isn't. A linear complex has the whole molecule's, if that is larger. Other forms, conformers and orbital degeneracy aren't counted. Solutes are at 1 mol/L, and water is the pure liquid.", "stand_ins": "So it searched again, with a closed-shell element standing in for the centre, for the outer waters of [TiO(H₂O)₅]²⁺, and for the outer waters of [Ti(C₆H₅O)(OH)(H₂O)₄]²⁺. DFT relaxed both results with the real element, and the second was taken if it was clearly lower or a new form.", "energies": "Final energies are single points by PySCF, in the def2-TZVPD basis with density fitting, in SMD's continuum of water at 25 °C, with SMD18's radii for Br and I and at least 2 Å for each metal. Elements past Kr have def2's scalar-relativistic core potentials, and there is no other relativity, no spin–orbit coupling and no counterpoise correction. The second continuum is C-PCM, with 1.2 times the van der Waals radii (1.32 Å for H, and at least 2.4 Å for metals) and no surface tensions. The values in a vacuum are on the same structures. There most ions with two or more negative charges don't bind their last electrons, which only the basis holds in. CCSD(T) is a composite estimate of its basis limit in a vacuum, with ωB97M-V's solvation energy added: Hartree–Fock in quadruple zeta, MP2's correlation extrapolated from triple and quadruple zeta (both by PySCF), and Psi4's DLPNO-CCSD(T) less its local MP2 in triple zeta, with its normal cut-offs, but for a tight one on pairs and looser ones on triples. The bases are jun-cc-pV(n+d)Z for H, B to F and Al to Cl, cc-pwCVnZ for the d block, and aug-cc-pwCVnZ less its highest diffuse shell for the heavier p block, with core potentials from Cu on. The d block's outer cores and the heavier p block's d shells are correlated, and other cores are frozen. On 14 small reactions of ours, the local approximation was 0.014 eV (0.6% of their mean size) from canonical CCSD(T) on average, and at most 0.04 eV (3%), and bound every complex a little too weakly. The local approximation can err more for a metal's oxo ions than for other species. On seven such reactions it was within 0.04 eV of canonical CCSD(T) for four, and off by 1.0, 2.2 and 2.3 powers of ten for the rest, the last being for HMnO₄'s pKa with no outer waters, which it puts at −2.0 against the canonical −4.3 (about 50% off).", "water": "With outer waters, a water molecule's chemical potential is the step from (H₂O)₁₂ to (H₂O)₁₃, by the means of about 16 searches of each. Without them, it's that of one molecule in the continuum, at 55.34 mol/L.", "properties": "Charges, spins and Wiberg's bond orders are of ωB97M-V's orbitals in SMD, in intrinsic atomic orbitals that are built on the free atoms' Hartree–Fock orbitals. The frontier levels are that calculation's too, where the lowest empty one is often a diffuse state, and the dipole is about the centre of mass.", "tests": "Of 464 species that were searched again with twice the starts, 13 came out over 14 kJ/mol lower with outer waters, which is 2.5 powers of ten in a constant, and 13 as much higher. The largest fall was 25 kJ/mol. Of 925 searches of outer waters on ions that had several, 1 ended over 25 kJ/mol above their middle one, or the lower of two. Such a stray is left out, but wouldn't be noticed in a complex with a ligand, which nearly always has only one. In 189 reactions with no outer waters, ωB97M-V/def2-QZVPPD was 2.9 kJ/mol from the main method on average (4.2% of their free energies' mean size). In 189 reactions with no outer waters, ωB97M-V by Psi4 was 0.9 kJ/mol from the main method on average (1.3% of their free energies' mean size).", "runs": "The runs below include those on rival forms, whose warnings needn't apply to the forms that are used."}, "results": [{"model": "with 12 outer waters", "equation": "[TiO(H₂O)₅]²⁺ + C₆H₆O ⇌ [Ti(C₆H₅O)(OH)(H₂O)₄]²⁺ + H₂O", "known_error": "We found too few measured constants of this sort to check it. As a rough guide, this is the check of our binding constants. Against 553 binding constants that were measured, or follow from measured constants, ωB97M-V's values with 12 outer waters were 2.5 powers of ten off on average (50% of their mean size), with a mean error of +1.8.", "scatter": "Independent searches of one solute's outer waters scatter by about 6 kJ/mol, which here is a standard deviation of about 1.4 in the value.", "log₁₀ K of exchange": {"ωB97M-V": 3.4, "PBE0-D3(BJ)": 2.9, "r²SCAN-D4": 5.0}}, {"model": "with no outer waters", "equation": "[TiO(H₂O)₅]²⁺ + C₆H₆O ⇌ [Ti(C₆H₅O)(OH)(H₂O)₄]²⁺ + H₂O", "known_error": "We found too few measured constants of this sort to check it. As a rough guide, this is the check of our binding constants. Against 553 binding constants that were measured, or follow from measured constants, ωB97M-V's values with no outer waters were 9.3 powers of ten off on average (185% of their mean size), with a mean error of +9.3.", "log₁₀ K of exchange": {"ωB97M-V": -3.4, "PBE0-D3(BJ)": -1.1, "r²SCAN-D4": 0.0, "LC-ωPBE-D3(BJ)": -3.8}, "in_another_continuum": {"ωB97M-V in C-PCM": -2.8}}], "free_energy's_parts_kJ_per_mol": {"ωB97M-V energy in a vacuum": -60.1, "ωB97M-V SMD solvation": 61.1, "B3LYP-D4 nuclear motion, with spin and symmetry": 18.2, "total with no outer waters": 19.2, "ωB97M-V change to the model with outer waters": -38.4, "total with 12 outer waters": -19.2}, "species": [{"species": "[TiO(H₂O)₅]²⁺", "spin": "singlet", "coordination_number": 6, "shape": "octahedral", "opposite_each_other": ["H₂O and H₂O", "H₂O and H₂O", "H₂O and O"], "bonds_to_the_centre": [{"donor": "O", "B3LYP-D4_lengths_Å": [1.616], "ωB97M-V_bond_orders": [2.12]}, {"donor": "H₂O", "B3LYP-D4_lengths_Å": [2.069, 2.074, 2.078, 2.078, 2.309], "ωB97M-V_bond_orders": [0.4, 0.4, 0.39, 0.39, 0.18]}], "ωB97M-V_charges_e": {"Ti": 1.46, "H₂O, on average": 0.22, "O": -0.54}, "most_positive_proton": {"on": "O", "ωB97M-V_charge_e": 0.457, "B3LYP-D4_bond_length_Å": 0.972}, "ωB97M-V_levels_eV": {"highest filled": -12.238, "lowest empty": -0.121}, "ωB97M-V_dipole_D": 10.23, "ωB97M-V_SMD_solvation_energy_kJ_per_mol": -983.9, "CCSD_T1_diagnostic": 0.0226, "B3LYP-D4_zero_point_energy_kJ_per_mol": 331.2, "symmetry_number": 4, "searched": {"relaxations by the learned potential": 264, "constitutions ranked by DFT": 16, "forms that DFT began to relax": 6}, "other_forms": [{"form": "[Ti(OH)₂(H₂O)₄]²⁺", "spin": "singlet", "shape": "octahedral", "donors": {"H₂O": 4, "OH": 2}, "free_energy_above_it_with_no_outer_waters_kJ_per_mol": {"ωB97M-V": 10.5, "PBE0-D3(BJ)": 5.5, "r²SCAN-D4": -2.2, "LC-ωPBE-D3(BJ)": 15.5}}, {"form": "[TiO(H₂O)₆]²⁺", "spin": "singlet", "shape": "pentagonal bipyramidal", "donors": {"O": 1, "H₂O": 6}, "free_energy_above_it_with_no_outer_waters_kJ_per_mol": {"ωB97M-V": 32.3, "PBE0-D3(BJ)": 35.7, "r²SCAN-D4": 27.1, "LC-ωPBE-D3(BJ)": 39.4}}], "forms_compared_with_outer_waters": {"about": "Each is from its own search, and as DFT left it. Their free energies are by ωB97M-V and the learned potential's vibrations, and are unsure by about 10 kJ/mol. ", "forms": [{"form": "[TiO(H₂O)₅]²⁺", "spin": "singlet", "shape": "octahedral", "donors": {"H₂O": 5, "O": 1}, "free_energy_kJ_per_mol": 0}, {"form": "[Ti(OH)₂(H₂O)₄]²⁺", "spin": "singlet", "shape": "octahedral", "donors": {"H₂O": 4, "OH": 2}, "free_energy_kJ_per_mol": 2}, {"form": "[TiO(H₂O)₆]²⁺", "spin": "singlet", "shape": "pentagonal bipyramidal", "donors": {"H₂O": 6, "O": 1}, "free_energy_kJ_per_mol": 41}]}, "its_clusters_with_outer_waters": [{"hydrogen_bonds_given_to_the_outer_waters": 9, "hydrogen_bonds_taken_from_them": 2, "ωB97M-V_charge_on_them_e": 0.73, "B3LYP-D4_bonds_to_the_centre_Å": {"O": [1.625], "H₂O": [2.032, 2.038, 2.077, 2.08, 2.508]}, "ωB97M-V_chemical_potential_less_that_with_no_outer_waters_kJ_per_mol": -43.9}, {"hydrogen_bonds_given_to_the_outer_waters": 10, "hydrogen_bonds_taken_from_them": 2, "ωB97M-V_charge_on_them_e": 0.79, "B3LYP-D4_bonds_to_the_centre_Å": {"O": [1.629], "H₂O": [2.034, 2.04, 2.065, 2.065, 2.54]}, "ωB97M-V_chemical_potential_less_that_with_no_outer_waters_kJ_per_mol": -38.7}]}, {"species": "C₆H₆O", "spin": "singlet", "most_positive_proton": {"on": "O", "ωB97M-V_charge_e": 0.419, "B3LYP-D4_bond_length_Å": 0.97}, "ωB97M-V_most_negative_donor's_charge_e": -0.57, "ωB97M-V_levels_eV": {"highest filled": -8.625, "lowest empty": 1.173}, "ωB97M-V_dipole_D": 1.96, "ωB97M-V_SMD_solvation_energy_kJ_per_mol": -23.2, "CCSD_T1_diagnostic": 0.0111, "B3LYP-D4_zero_point_energy_kJ_per_mol": 273.9, "symmetry_number": 1, "searched": {"relaxations by the learned potential": 132, "constitutions ranked by DFT": 1, "forms that DFT began to relax": 1}, "its_clusters_with_outer_waters": [{"hydrogen_bonds_given_to_the_outer_waters": 1, "hydrogen_bonds_taken_from_them": 2, "ωB97M-V_charge_on_them_e": 0.02, "ωB97M-V_chemical_potential_less_that_with_no_outer_waters_kJ_per_mol": 15.0}, {"hydrogen_bonds_given_to_the_outer_waters": 1, "hydrogen_bonds_taken_from_them": 2, "ωB97M-V_charge_on_them_e": 0.0, "ωB97M-V_chemical_potential_less_that_with_no_outer_waters_kJ_per_mol": 13.9}, {"hydrogen_bonds_given_to_the_outer_waters": 1, "hydrogen_bonds_taken_from_them": 2, "ωB97M-V_charge_on_them_e": 0.0, "ωB97M-V_chemical_potential_less_that_with_no_outer_waters_kJ_per_mol": 15.1}]}, {"species": "[Ti(C₆H₅O)(OH)(H₂O)₄]²⁺", "spin": "singlet", "coordination_number": 6, "shape": "octahedral", "opposite_each_other": ["H₂O and H₂O", "H₂O and OH", "H₂O and phenolic O of C₆H₅O"], "bonds_to_the_centre": [{"donor": "phenolic O of C₆H₅O", "B3LYP-D4_lengths_Å": [1.763], "ωB97M-V_bond_orders": [1.17]}, {"donor": "OH", "B3LYP-D4_lengths_Å": [1.789], "ωB97M-V_bond_orders": [1.18]}, {"donor": "H₂O", "B3LYP-D4_lengths_Å": [2.075, 2.078, 2.119, 2.146], "ωB97M-V_bond_orders": [0.41, 0.4, 0.33, 0.31]}], "ωB97M-V_charges_e": {"Ti": 1.53, "C₆H₅O": -0.2, "H₂O, on average": 0.23, "OH": -0.24}, "most_positive_proton": {"on": "O", "ωB97M-V_charge_e": 0.457, "B3LYP-D4_bond_length_Å": 0.973}, "ωB97M-V_levels_eV": {"highest filled": -9.011, "lowest empty": -0.696}, "ωB97M-V_dipole_D": 20.16, "ωB97M-V_SMD_solvation_energy_kJ_per_mol": -915.2, "CCSD_T1_diagnostic": 0.0243, "B3LYP-D4_zero_point_energy_kJ_per_mol": 544.6, "symmetry_number": 1, "searched": {"relaxations by the learned potential": 176, "constitutions ranked by DFT": 12, "forms that DFT began to relax": 9}, "B3LYP-D4_harmonic_wavenumbers_cm⁻¹": "19 34 44 58 106 128 144 166 174 182 189 192 198 205 213 234 249 298 318 348 360 371 386 404 417 422 441 462 478 520 538 626 638 646 656 678 688 707 738 784 848 940 945 1004 1010 1029 1038 1086 1153 1159 1276 1312 1360 1476 1504 1578 1579 1582 1598 1631 1638 3184 3191 3199 3205 3209 3715 3717 3727 3736 3754 3791 3793 3803 3820", "B3LYP-D4_atoms_Å": "Ti 0.000 0.000 0.000; O 0.053 1.636 0.654; C 0.552 2.852 0.971; C 1.862 2.963 1.463; C 2.359 4.227 1.787; C 1.562 5.367 1.623; C 0.255 5.240 1.134; C -0.259 3.984 0.807; H 2.468 2.064 1.589; H 3.378 4.321 2.171; H 1.957 6.352 1.878; H -0.370 6.127 1.007; H -1.275 3.865 0.424; O 1.082 -0.925 1.514; O -0.792 0.550 -1.838; O 1.897 0.357 -0.876; O 0.322 -1.875 -0.992; O -1.560 -0.602 0.636; H -0.194 0.880 -2.531; H 1.984 -0.606 1.697; H 0.519 -1.880 -1.945; H -1.445 -0.027 -2.271; H 2.458 1.107 -0.618; H 2.473 -0.335 -1.239; H 0.641 -1.048 2.372; H -1.919 -1.496 0.501; H 0.926 -2.516 -0.580", "its_clusters_with_outer_waters": [{"hydrogen_bonds_given_to_the_outer_waters": 9, "hydrogen_bonds_taken_from_them": 1, "ωB97M-V_charge_on_them_e": 0.77, "B3LYP-D4_bonds_to_the_centre_Å": {"phenolic O of C₆H₅O": [1.815], "OH": [1.778], "H₂O": [2.051, 2.055, 2.07, 2.15]}, "ωB97M-V_chemical_potential_less_that_with_no_outer_waters_kJ_per_mol": -74.1}], "the_first_cluster's_B3LYP-D4_atoms_Å": "Ti 0.000 0.000 0.000; O -0.321 1.607 0.781; C 0.250 2.793 1.089; C 0.694 3.026 2.400; C 1.322 4.235 2.708; C 1.508 5.211 1.721; C 1.051 4.974 0.418; C 0.422 3.769 0.096; H 0.550 2.253 3.158; H 1.672 4.415 3.728; H 2.002 6.154 1.966; H 1.188 5.733 -0.357; H 0.070 3.567 -0.918; O 1.173 -0.666 1.545; O -0.832 0.479 -1.817; O 1.794 0.924 -0.741; O 0.799 -1.581 -1.071; O -1.405 -0.967 0.504; H -0.223 0.870 -2.500; H 2.170 -0.626 1.458; H 1.242 -1.458 -1.958; H -1.344 -0.261 -2.261; H 2.291 1.571 -0.178; H 2.503 0.298 -1.048; H 0.941 -1.549 1.938; H -1.695 -1.848 0.133; H 1.215 -2.368 -0.625; O 1.911 -1.300 -3.477; H 1.615 -0.398 -3.716; H 1.266 -1.925 -3.884; O -2.106 -1.567 -2.909; H -2.947 -1.389 -3.357; H -2.316 -2.164 -2.147; O -2.192 -3.196 -0.726; H -1.493 -3.838 -1.037; H -2.943 -3.725 -0.418; O 0.587 -3.108 2.507; H -0.361 -3.311 2.568; H 0.958 -3.342 3.372; O 3.656 2.235 0.692; H 3.840 1.393 1.162; H 3.464 2.897 1.374; O 3.802 -0.508 1.241; H 4.370 -1.096 1.762; H 3.955 -0.734 0.297; O 1.087 1.402 -3.432; H 1.600 1.642 -2.636; H 1.043 2.198 -3.983; O 1.711 -3.796 0.086; H 2.666 -3.956 0.141; H 1.393 -3.690 1.012; O -0.091 -3.090 -4.038; H -0.872 -2.547 -3.776; H -0.315 -3.479 -4.897; O 5.125 1.861 -1.697; H 4.827 2.458 -2.400; H 4.657 2.164 -0.890; O 3.892 -0.591 -1.530; H 4.405 0.207 -1.803; H 3.484 -0.974 -2.330; O -0.227 -4.736 -1.730; H -0.083 -4.232 -2.561; H 0.531 -4.509 -1.152"}], "run_times": ["a search by a learned potential (OrbMol-v2, with a cheap continuum), with single points by B3LYP-D4 in C-PCM water in PySCF, 3 runs (3 to 20 atoms): 18 to 161 s each on 8 vCPUs (AMD EPYC, Intel Xeon).", "relaxation of the likeliest forms by B3LYP-D4 in C-PCM water, in PySCF, 2 runs (17 to 20 atoms): 244 to 337 s each on 8 vCPUs (AMD EPYC).", "a search by a learned potential (OrbMol-v2, with a cheap continuum), with single points and forces by B3LYP-D4 in C-PCM water in PySCF, 2 runs (20 to 33 atoms): 174 to 997 s each on 8 vCPUs (Intel Xeon).", "relaxation of the likeliest forms by B3LYP-D4 in C-PCM water, in PySCF, 2 runs (3 to 13 atoms): 17 to 45 s each on 4 vCPUs (AMD EPYC).", "vibrations by B3LYP-D4 in C-PCM water, in PySCF, 2 runs (3 to 13 atoms): 5 to 254 s each on 4 vCPUs (AMD EPYC).", "def2-TZVPD single points in PySCF, in four functionals in SMD water, and in ωB97M-V also in C-PCM and a vacuum, 7 runs (3 to 20 atoms): 11 to 858 s each on 4 vCPUs (AMD EPYC).", "vibrations by B3LYP-D4 in C-PCM water, in PySCF, 5 runs (17 to 27 atoms): 204 to 1,091 s each on 16 vCPUs (AMD EPYC, Intel Xeon).", "a search for forms with more bound waters by a learned potential (OrbMol-v2, with a cheap continuum), with single points by B3LYP-D4 in C-PCM water in PySCF, 2 runs (20 to 30 atoms): 55 to 149 s each on 8 vCPUs (AMD EPYC).", "a search of outer waters by a learned potential (OrbMol-v2, with a cheap continuum), 10 runs (49 to 63 atoms): 500 to 1,646 s each on 32 vCPUs (AMD EPYC, Intel Xeon).", "relaxation with outer waters by B3LYP-D4 in C-PCM water, in PySCF, 15 runs (49 to 56 atoms): 419 to 1,693 s each on 16 vCPUs (AMD EPYC, Intel Xeon).", "a search of outer waters by a learned potential (OrbMol-v2, with a cheap continuum), with a closed-shell stand-in for the centre, 7 runs (53 to 63 atoms): 1,231 to 2,131 s each on 32 vCPUs (AMD EPYC, Intel Xeon).", "def2-TZVPD single points in PySCF, in three functionals in SMD water, 9 runs (49 to 56 atoms): 775 to 1,744 s each on 16 vCPUs (AMD EPYC, Intel Xeon).", "vibrations with outer waters by B3LYP-D4 in C-PCM water, in PySCF, 10 runs (49 to 63 atoms): 1,588 to 4,306 s each on 32 vCPUs (AMD EPYC, Intel Xeon).", "relaxation of the likeliest forms by B3LYP-D4 in C-PCM water, in PySCF (30 atoms): 1,120 s on 16 vCPUs (AMD EPYC).", "def2-TZVPD single points in PySCF, in four functionals in SMD water, and in ωB97M-V also in C-PCM and a vacuum, 4 runs (27 atoms): 837 to 1,049 s each on 8 vCPUs (AMD EPYC, Intel Xeon).", "relaxation with outer waters by B3LYP-D4 in C-PCM water, in PySCF, 2 runs (63 atoms): 1,023 to 1,302 s each on 32 vCPUs (AMD EPYC).", "def2-TZVPD single points in PySCF, in three functionals in SMD water (63 atoms): 2,063 s on 32 vCPUs (AMD EPYC)."]}